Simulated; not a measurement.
{"formula": "Ta4GaAl", "space_group": "P4/mcc", "property": "electric field gradients and quadrupole couplings", "method": {"name": "r²SCAN", "program": "dft", "known_error": "In our tests on 74 crystals, 83 quadrupole couplings of various elements lay typically 10% from the measured ones, and within 25% four times in five, though small ones can be far off."}, "notes": ["The gradients are for atoms at rest. Vzz is the tensor's principal value of largest size. A coupling is the size of eQVzz/h, for the isotope's tabulated quadrupole moment Q (Stone, IAEA, INDC(NDS)-0833, 2021).", "Spin–orbit coupling is left out, which can move the gradients at and beside Ta. In our tests it moved some heavy elements' by next to nothing, and Bi's in Bi₂Se₃ by over half."], "caution": "Some of these results are doubtful; see the notes after them.", "values": {"sites": {"Ta": {"Vzz_1e21_V_per_m2": -10.1, "asymmetry": 0.56, "isotope": "181Ta", "quadrupole_coupling_size_MHz": 777, "highest_NQR_line_MHz": 161}, "Ga": {"Vzz_1e21_V_per_m2": 6.74, "asymmetry": 0.0, "isotope": "69Ga", "quadrupole_coupling_size_MHz": 27.9, "highest_NQR_line_MHz": 13.9}, "Al": {"Vzz_1e21_V_per_m2": 1.42, "asymmetry": 0.0, "Vzz_axis": "along c (towards a neighbouring Al)", "isotope": "27Al", "quadrupole_coupling_size_MHz": 5.03, "highest_NQR_line_MHz": 1.51}}}, "structure": {"cell": {"a": 6.306, "c": 5.104}, "sites": [["Ta", "8m", 0.1552, 0.3417, 0], ["Ga", "2a", 0, 0, 0.25], ["Al", "2c", 0.5, 0.5, 0.25]], "relaxed_in": "r²SCAN", "starting_structure": "a calculated one from the Alexandria database"}, "ground_state": {"method": "r²SCAN", "program": "dft", "energy_above_hull_meV_per_atom": 46, "magnetic_order": "none"}, "notes_on_the_results": {"notes": ["By Löwdin's projections, Al's p orbital along the axis of Vzz holds 0.76 electrons, and the two across it 0.94 each on average. These counts move charge from anions to cations, so they compare only between sites with like neighbours, and to about 0.03 electron. In our tests an imbalance of under 0.2 electron followed the gradient poorly.", "At Ta and Ga, a coarser mesh of k-points may change the gradient by up to a quarter, or by 0.04 × 10²¹ V/m² where it is small."]}, "run_times": {"this_property": ["r²SCAN single point with electric field gradients (12 atoms, 882 k-points): 12 s on 16 vCPUs (AMD EPYC).", "r²SCAN single point with electric field gradients (12 atoms, 432 k-points): 12 s on 4 vCPUs (AMD EPYC).", "r²SCAN single point (12 atoms, 432 k-points): 20 s on 4 vCPUs (AMD EPYC).", "Together these used 5.3 vCPU-minutes."]}}